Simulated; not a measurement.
{"formula": "Mn2Am2O7", "space_group": "Fd-3m", "property": "magnetic ground state among collinear orders", "method": {"name": "r²SCAN+U (U = 1.7 eV on Mn)", "program": "dft", "known_error": "On oxides and halides with a U in our tests, it told rightly whether a magnet has a net moment or is an antiferromagnet in 158 of 184, missed measured ordered moments by 0.3 μB on average, and gave an order to 10 of 11 that really have none."}, "notes": ["The moments are spins alone, and a site's is that within a sphere whose radius is about 0.4 of its atom's shortest bond.", "A label such as O1 counts that element's sites, in the structure's order.", "The values with spin–orbit coupling rest on a further run, with no atom moved and the spins started along c. All the others leave it out.", "The polarisation is averaged over about 0.1 eV.", "Nearly all the compounds of Am from which the hull is built are copies of like elements' compounds, so a missing competing phase is likelier than usual.", "A partly filled 5f shell has several states in r²SCAN, and a calculation can end in one that is up to 0.1 eV per atom above the lowest, with another gap and another ranking of the magnetic orders. In our tests against measurement, r²SCAN bound trivalent americium too weakly, by about 0.8 eV for each Am atom, and tetravalent by 0.4. So it can make americium divalent where it really isn't.", "The moments on americium are the spins alone, without the orbital moment. In trivalent americium, the usual kind, the orbital moment cancels the spin, so americium may really have no moment.", "The fillings of the 5f orbitals in these states weren't compared, so some of the difference between them may not be a coupling of the spins."], "caution": "Some of these results are doubtful; see the notes after them.", "structure": {"origin_choice": 2, "cell": {"a": 10.127}, "sites": [["Mn", "16c", 0, 0, 0], ["Am", "16d", 0.5, 0.5, 0.5], ["O", "8b", 0.375, 0.375, 0.375], ["O", "48f", 0.332, 0.125, 0.125]], "relaxed_in": "r²SCAN+U (U = 1.7 eV on Mn)", "starting_structure": "a guess, made by putting other elements into another crystal's structure, with its cell estimated from like compounds, by learned potentials and a fit to DFT's volumes"}, "values": {"magnetic_order": "ferromagnetic", "kind_of_order_is_decided_in_this_method": true, "net_moment_μB_per_formula_unit": 18.0, "magnetisation_T": 1.62, "site_moments_μB": {"Mn": 3.19, "Am": 5.05, "O1": -0.11, "O2": -0.12}, "spin_polarisation_at_fermi_level_percent": 100, "whole_band_gap_of_the_insulating_spin_eV": 4.27, "with_spin_orbit": {"sizes_of_spin_moments_μB": {"Mn": 3.21, "Am": 4.83}, "net_spin_moment_μB_per_formula_unit": 17.68}, "without_it_on_the_same_k_points": {"sizes_of_spin_moments_μB": {"Mn": 3.19, "Am": 5.04}, "net_spin_moment_μB_per_formula_unit": 18.0}, "list_of_orders": [{"order": "parallel spins", "energy_meV_per_magnetic_atom": 0}, {"order": "Am opposed to Mn (spins opposed in none of the Mn–Mn pairs at 3.58 Å and all of the Am–Mn pairs at 3.58 Å)", "energy_meV_per_magnetic_atom": 43}, {"order": "spins opposed in 1/4 of the Mn–Mn pairs at 3.58 Å and 1/4 of the Am–Mn pairs at 3.58 Å", "energy_meV_per_magnetic_atom": 48}]}, "ground_state": {"method": "r²SCAN+U", "program": "dft", "energy_above_hull_meV_per_atom": 46}, "notes_on_the_results": {"notes": ["By their coarse meshes of k-points, the list's energies can be several meV off.", "This is the lowest state found from nine collinear starts. The list's distances and energies, per Mn or Am atom, are from rougher runs with fewer k-points, on the structure relaxed from parallel spins. With the two compared states relaxed and with the full k-points, the best other state lies 40 meV per Mn or Am atom higher. The list leaves out further states, from +55 up.", "The Mn ions lie on a symmetry axis and, by a rough count from the net moment, may have their d level partly filled, and no run started from a Jahn–Teller distortion that alternates from ion to ion. So r²SCAN+U could have missed a gap that needs such a distortion, or an order of the orbitals or charges.", "The electrons with a U may settle in several states, and this is the lowest that a search found in this cell.", "It is a half-metal, with its gap in the minority spin. r²SCAN puts the filled 5f levels of americium too high and the empty ones too low, which can close a gap, and then makes its magnetic order and spin polarisation unreliable.", "The crystal comes out as a metal with its U, which suits insulators: a U favours moments, and an order of charges or orbitals that would open a gap can be missed."]}}